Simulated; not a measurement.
{"formula": "RbPo", "space_group": "Pbam", "property": "Bader charges", "method": {"name": "r²SCAN+rVV10, with Bader's analysis of the density", "program": "our DFT code", "known_error": "In our tests on over 100 crystals, our DFT code's and VASP's mean charges of an element differed by 0.01 e in the median, and by about 0.3 e at most, in perchlorates, where our DFT code's match a calculation with all the electrons."}, "notes": ["A Bader charge is not an oxidation state: in a salt it's usually smaller, and in an alloy it also counts how the atoms share the space.", "Our own script averages the atoms' charges, and gives any maximum of the density on a bond between two like atoms of a non-metal or metalloid to those atoms.", "The values leave out spin–orbit coupling.", "The remaining notes are on the crystal's structure and ground state.", "Nearly all the compounds of Po from which the hull is built are copies of like elements' compounds, so a missing competing phase is likelier than usual.", "The ground state's two gaps alone don't show whether spin–orbit coupling has inverted the bands.", "Without spin–orbit coupling, the gap in r²SCAN+rVV10 of a compound of Pb, Bi or Po can be far wider than the real one, as it is in PbTe and Bi₂Te₃.", "With spin–orbit coupling a gap in r²SCAN+rVV10 is usually too narrow, unless the bands are inverted, so it needn't be nearer the real one than the gap without."], "values": {"mean_charges_e": {"Rb": 0.75, "Po": -0.75}, "mean_basin_volumes_Å3": {"Rb": 28.4, "Po": 53.1}}, "structure": {"cell": {"a": 5.79, "b": 11.145, "c": 5.052}, "sites": [["Rb", "4g", 0.1773, 0.1305, 0], ["Po", "4h", 0.1527, 0.388, 0.5]], "relaxed_in": "r²SCAN+rVV10", "starting_structure": "a guess, made by putting other elements into another crystal's structure, with its cell estimated from like compounds, by learned potentials and a fit to DFT's volumes"}, "ground_state": {"method": "r²SCAN+rVV10", "program": "our DFT code", "energy_above_hull_meV_per_atom": 0, "magnetic_order": "none"}, "run_times": {"this_property": ["Our DFT code, r²SCAN+rVV10 single point with Bader charges (8 atoms, 120 k-points): 59 s on 4 vCPUs (Intel Xeon)."]}}